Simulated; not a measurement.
{"formula": "Fe5Al2Si", "space_group": "I4/mmm", "property": "phonon-limited electrical resistivity", "method": {"name": "An attempt at harmonic phonons and their coupling to each spin's electrons by linear response in PBEsol, without spin–orbit coupling, and then at the Boltzmann equation with the spins held as they came out, whose result our own script scales to the converged plasma energies", "program": "dft"}, "notes": ["Magnons and disorder of the spins are left out. They add to the resistivity and mix the two spins' currents, the more so the nearer the ordering temperature is, which isn't calculated here.", "These numbers are for spins that are held in order, which can itself make directions differ. If the real crystal orders only below 300 K, or not at all, then at 300 K its current isn't polarised, and any disordered moments may scatter more than the phonons do.", "It's in PBEsol since we don't run r²SCAN's linear response on magnets.", "The remaining notes are on the crystal's structure and ground state.", "r²SCAN puts the magnetic metals Cr, Fe and Co too low in energy beside many of their compounds, so one that has been made can seem unstable, most of all where that element is among its competing phases.", "r²SCAN can give a metal moments that are too large, or that the real one lacks, and can choose the wrong order."], "caution": "Some of these results are doubtful; see the notes after them.", "values": {"resistivity_300K_microohm_cm": null}, "structure": {"cell": {"a": 4.201, "c": 10.755}, "sites": [["Fe", "2a", 0, 0, 0], ["Fe", "8g", 0, 0.5, 0.1146], ["Al", "4e", 0, 0, 0.2475], ["Si", "2b", 0, 0, 0.5]], "relaxed_in": "r²SCAN", "starting_structure": "a calculated one from the Alexandria database"}, "ground_state": {"method": "r²SCAN", "program": "dft", "energy_above_hull_meV_per_atom": 85, "magnetic_order": "antiferromagnetic", "kind_of_order_is_decided_in_this_method": false}, "notes_on_the_results": {"notes": ["No value is given. PBEsol loses or turns 75% of its moments, so the response would be of another state than the ground state's. Either state may be the real one.", "The run's numbers follow all the same. They may be far off.", "The DFT code relaxed the crystal again in PBEsol, starting from the ground state's magnetic order, where its volume is 8.8% smaller and its cell's proportions change by 11%. The moments within its atoms' spheres are 79% below the ground state's. Linear response gave its harmonic phonons and their coupling to each spin's electrons, on a mesh that stands for a supercell 11 Å wide.", "With the spins held as they came out, the Boltzmann equation gives a perfect crystal 28.7 μΩ cm from phonons at 300 K, as the inverse of its mean conductivity. It is 21.0 in the plane of a and b, and 109 along c. The mean free path, weighted by the current, is 21.7 nm.", "Carriers, in PBEsol: those of each spin have a plasma energy of 1.22 eV and 0.14 states per eV per atom, with λ = 0.15 and λ_tr = 0.093. λ_tr counts each collision by how much it turns the current.", "The two spins conduct alike along every direction, so the current isn't polarised.", "By Drude's formula, the resistivity is scaled from the plasma energies on the Fermi surface's mesh to the converged ones. On half as many points along each axis of that mesh, it differs by up to 6%. For any spin that carries much of the current, the full mesh's density of states is within 3% of the converged one. The phonons' own mesh wasn't refined. The phonons were calculated directly at none of the wavevectors that would double the magnetic cell, so an instability there could be missed.", "The remaining notes are on the crystal's structure and ground state.", "Another structure of this formula, one from Alexandria in space group I4/mmm too, with much the same sites but 3% larger in volume, lies 27 meV per atom below the crystal.", "The magnetic order is undecided, since the lowest states are too close to rank with confidence.", "Against the structure on which the magnetic orders were first compared, the lowest one's relaxation shifts atoms by up to 0.05 Å."], "on_the_method": {"known_error": "It leaves out magnons and disorder of the spins, and in our tests it gave 0.24 to 0.79 times the measured resistivities of seven magnets that are ordered at 300 K, and Fe's current a polarisation of 21%, against 77% measured in a film (arXiv:2412.20531). Those runs had passed the checks that this one failed."}}, "run_times": {"this_property": ["PBEsol single point, 2 runs (16 atoms, spin-polarised): 12 s (64 k-points) and 22 s (486 k-points) on 4 vCPUs (Intel Xeon).", "PBEsol relaxation, 2 runs (16 atoms, spin-polarised): 14 s (256 k-points, 2 steps) and 19 s (196 k-points, 9 steps) on 16 vCPUs (Intel Xeon).", "PBEsol DFPT electron–phonon coupling with its ground state and Boltzmann resistivity (16 atoms, 243 k-points, 9-point q-mesh, 4,608-point fine k- and q-mesh, spin-polarised): 43 min on 60 vCPUs (Intel Xeon).", "Together these used 44 vCPU-hours."]}}